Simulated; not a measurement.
{"formula": "Y2Co2O7", "space_group": "R-3", "property": "a calculation that gave no result", "of": {"calculation": "magnetocrystalline anisotropy", "settings": {"functional": "r2SCAN", "self-consistent": false}}, "method": {"name": "magnetocrystalline anisotropy, for the crystal as relaxed in r²SCAN+U (U = 2.3 eV on Co)", "program": "dft"}, "notes": ["The remaining notes are on the crystal's structure and ground state.", "In our tests on oxides, the gap in r²SCAN with a U missed measured ones by 0.5 eV on average, and was about as often too wide as too narrow.", "r²SCAN+U can choose the wrong magnetic order, or give one to a crystal that really has none.", "With a U, an order of the d orbitals can distort a crystal far more than it really does."], "structure": {"cell": {"a": 6.96, "c": 16.989}, "sites": [["Y", "3a", 0, 0, 0], ["Y", "9d", 0.5, 0, 0.5], ["Co", "3b", 0, 0, 0.5], ["Co", "9e", 0.5, 0, 0], ["O", "6c", 0, 0, 0.1253], ["O", "18f", 0.0629, 0.5285, 0.359], ["O", "18f", 0.0632, 0.5331, 0.1092]], "relaxed_in": "r²SCAN+U (U = 2.3 eV on Co)", "starting_structure": "a calculated one from the Materials Project"}, "ground_state": {"method": "r²SCAN+U", "program": "dft", "energy_above_hull_meV_per_atom": 56, "magnetic_order": "ferrimagnetic"}, "notes_on_the_results": {"notes": ["The anisotropy is not settled, since the spins' response to spin–orbit coupling comes out unstable. An unstable response may be the method's fault, or the calculated collinear order may be no minimum.", "The remaining notes are on the crystal's structure and ground state.", "The crystal's structure is within 0.1 Å of space group Fd-3m.", "The crystal's relaxation began in space group Fd-3m with 22 atoms in the primitive cell, and didn't keep that symmetry.", "Its opposed Co moments are equal, as in an antiferromagnet, and it counts as ferrimagnetic only because no symmetry relates their sites."]}, "run_times": {"this_calculation": ["r²SCAN single point with force-theorem magnetic anisotropy, stopped by an error, 3 runs (22 atoms, 4×4×4 k-mesh, spin-polarised): 62 s to 3.3 min each on 16 vCPUs, summing to 6.7 min."]}}